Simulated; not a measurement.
{"formula": "LaCoP", "space_group": "P6_3/mmc", "property": "magnetic ground state among collinear orders", "method": {"name": "r²SCAN", "program": "dft", "known_error": "On metals of V to Ni other than oxides and halides in our tests, it told rightly whether a magnet has a net moment or is an antiferromagnet in 82 of 96, made strong magnets' net moments 14% too large on average, and gave moments to 13 of 22 that have no magnetic order. Its competing phases and elements may have used any of our builds. Put on one zero, their energies agreed within 0.13 meV per atom in nine of ten, but about one magnetic run in fifty ended in another state."}, "notes": ["The moments are spins alone, and a site's is that within a sphere whose radius is about 0.4 of its atom's shortest bond.", "r²SCAN puts the magnetic metals Cr, Fe and Co too low in energy beside many of their compounds, so one that has been made can seem unstable, most of all where that element is among its competing phases.", "Plain r²SCAN's moments in the antiferromagnetic metals that we tested were about right where the measured ones are large, but 1 to 2 μB too high where those are about 2 μB or less. Plain r²SCAN also gives moments, small or large, to many metals that have no magnetic order."], "caution": "Some of these results are doubtful; see the notes after them.", "structure": {"cell": {"a": 3.941, "c": 8.519}, "sites": [["La", "2a", 0, 0, 0], ["Co", "2c", "1/3", "2/3", 0.25], ["P", "2d", "1/3", "2/3", 0.75]], "relaxed_in": "r²SCAN", "starting_structure": "a calculated one from the Alexandria database"}, "values": {"magnetic_order": "antiferromagnetic", "kind_of_order_is_decided_in_this_method": false, "net_moment_μB_per_formula_unit": 0.0, "site_moments_μB": {"La": [0.09, -0.09, 0.0], "Co": [1.02, -1.02], "P": [0.04, -0.04]}, "list_of_orders": [{"order": "the ground state's order (spins opposed in none of the Co–Co pairs at 3.95 Å and half at 4.82 Å)", "energy_meV_per_magnetic_atom": -5.7}, {"order": "parallel spins", "energy_meV_per_magnetic_atom": 0}, {"order": "spins opposed in none of the Co–Co pairs at 3.95 Å and all at 4.82 Å", "energy_meV_per_magnetic_atom": 14.4}, {"order": "spins opposed in 2/3 of the Co–Co pairs at 3.95 Å and 2/3 at 4.82 Å", "energy_meV_per_magnetic_atom": 28}]}, "ground_state": {"method": "r²SCAN", "program": "dft", "energy_above_hull_meV_per_atom": 195}, "notes_on_the_results": {"notes": ["By their coarse meshes of k-points, the list's energies can be several meV off.", "Learned potentials relaxed some other structures of this formula and put them higher, and DFT didn't calculate them, so one may still be lower.", "The magnetic order is undecided, since the lowest states are too close to rank with confidence. One of them has a net moment of 0.8 μB per formula unit, and the values are for another. Spins are parallel out to 3.94 Å, and opposed in half of the Co–Co pairs at 4.83 Å and in half at 6.23 Å. The spins form (001) layers 4.3 Å apart, two up and two down.", "This is the lowest state found from nine collinear starts. The list's distances and energies, per Co, are from rougher runs with fewer k-points, on the structure relaxed from parallel spins. With the two compared states relaxed and with the full k-points, this state lies 2.8 meV per Co below parallel spins. The list leaves out further states, from +33 up."]}}